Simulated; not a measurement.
{"formula": "Sr3SiO", "space_group": "Pnma", "property": "barrier to an ion's migration", "of": {"ion": "Sr", "charge": 2, "mechanism": "interstitial", "path": "the easiest"}, "method": {"name": "r²SCAN+rVV10 in a supercell, on paths from nudged elastic bands in the learned potential PET-MAD", "program": "The DFT code, with UPET 0.3.1 and ASE 3.30 for the paths", "known_error": "For insulators' own interstitials we have compared only four barriers with measurements, and plain r²SCAN was 0.2 to 0.4 eV too low for F in three fluorites, and 0.06 for Ag in AgBr."}, "notes": ["The barrier is the least energy, above the lowest form of one isolated interstitial, at which the hops that were found join into an endless path. The energy to make the interstitial, its binding to other defects, and zero-point motion are left out.", "The supercell has 80 atoms and repeats every 14.2 Å, with the crystal's lattice held. The interstitial is made by adding Sr²⁺, against a uniform background charge, so no polaron goes with it.", "The potential's own values and the hops' lengths come from structures that the learned potential PET-MAD relaxed and DFT didn't. The potential was trained on r²SCAN, and has no notion of charge.", "An element's sites are numbered in the order in which the structure lists them.", "Fixed settings of the search for hops, unless a run says otherwise: BFGS relaxes the defect's forms to 0.015 eV/Å or for 150 steps, whichever comes first. A band starts with 5 to 9 images between its ends, and has springs of 1 eV/Å² and the improved tangent. FIRE moves it to 0.3 eV/Å or for 25 steps, and then, with its top image climbing and looser limits for the others, to 0.04 eV/Å or for 80 steps. A band that passes a resting place is split there. A top image that hasn't settled is then moved on its own, by BFGS. A hop is given up if its ends relax to other places, if over 0.12 eV/Å is left on its top image, or if an atom jumps over 2.2 Å between images. In a larger cell BFGS relaxes each form and saddle to 0.01 eV/Å or for 110 steps, with a saddle kept from moving along its band. Any band still running 120 minutes into the search is stopped, and so is any relaxation at 180 minutes.", "Fixed settings of DFT's correction of a hop: it takes up to 10 quasi-Newton steps, which start from the potential's force constants and move no atom over 0.2 Å. They end once the next is predicted to change the energy by under 0.02 eV, or 0.06 after the last that is allowed, and that change is added. A saddle whose first forces reach 0.15 eV/Å (rms) is also tested by a step off it, if any step is left."], "caution": "Some of these results are doubtful; see the notes after them.", "structure": {"cell": {"a": 7.099, "b": 10.044, "c": 7.103}, "sites": [["Sr", "4c", 0.0069, 0.25, 0.0559], ["Sr", "8d", 0.2235, 0.0289, 0.7233], ["Si", "4c", 0.4811, 0.25, -0.004], ["O", "4a", 0, 0, 0]], "relaxed_in": "r²SCAN+rVV10", "starting_structure": "a measured one from the Crystallography Open Database"}, "values": {"barrier_eV": 0.21, "path_crosses_the_crystal": "along c", "hops_calculated_in_DFT": [{"between": "form D and form C", "atoms_move_by_Å": [1.91, 1.08], "saddle_above_the_lowest_form_eV": 0.19}, {"between": "form D and form C", "atoms_move_by_Å": [2.85, 1.67], "saddle_above_the_lowest_form_eV": 0.21}, {"between": "form D and form C", "atoms_move_by_Å": [2.52, 1.79, 1.08], "saddle_above_the_lowest_form_eV": 0.21}, {"between": "form D and form D", "atoms_move_by_Å": [1.67, 1.59, 1.08], "saddle_above_the_lowest_form_eV": 0.22}, {"between": "form A and form C", "atoms_move_by_Å": [1.66, 1.49], "saddle_above_the_lowest_form_eV": 0.23}, {"between": "form A and form C", "atoms_move_by_Å": [2.5, 1.79, 1.13], "saddle_above_the_lowest_form_eV": 0.27}, {"between": "form A and form D", "atoms_move_by_Å": [2.81, 1.67, 1.13], "saddle_above_the_lowest_form_eV": 0.28}, {"between": "form B and form C", "atoms_move_by_Å": [1.59, 1.55], "saddle_above_the_lowest_form_eV": 0.29}], "energy_above_the_lowest_form_eV": {"form A": 0.0, "form D": 0.04, "form B": 0.05, "form C": 0.06}, "neighbours_of_the_ion_that_moves_farthest": {"at_the_limiting_saddle": "1 O at 2.45 Å and 1 Si at 2.78 Å", "nearest_other_atom_there": "Sr at 2.87 Å", "nearest_O_there_had_they_not_moved": "2.35 Å"}, "by_the_learned_potential_alone": {"barrier_without_size_correction_eV": 0.23, "energies_along_the_limiting_hop_without_size_correction_eV": [0.1, 0.17, 0.18, 0.23, 0.22, 0.22, 0.08], "limiting_hop_bows_by_Å": 0.7}}, "ground_state": {"method": "r²SCAN+rVV10", "program": "dft", "energy_above_hull_meV_per_atom": 0, "magnetic_order": "none"}, "notes_on_the_results": {"notes": ["As the potential relaxes it in this supercell, without DFT, the interstitial can rest in several forms. Form A is a pair of Sr atoms 2.79 Å apart, in place of one on a site of Sr1. Form B, which is 0.04 eV higher, is a pair of Sr atoms 2.79 Å apart, in place of one on a site of Sr1. Form C, which is 0.08 eV higher, is at (0.23, 0.14, 0.27), with 2 O at 2.60 Å and 2 Si at 2.91 to 2.98 Å. Form D, which is 0.10 eV higher, is a pair of Sr atoms 2.73 Å apart, in place of one on a site of Sr2.", "The barrier isn't corrected for the strain between the defect and its periodic copies, which is often worth 0.1 eV. The potential's correction, from a cell of 320 atoms (20.1 Å), wasn't applied, since its energies, on structures that it relaxed and DFT didn't, shift there against each other by up to 0.18 eV, which is more than strain would explain, so the cell's size may matter more than usual.", "On the potential's interstitial and saddle, r²SCAN+rVV10 found forces of 0.06 eV/Å (rms). Relaxing them in r²SCAN+rVV10 moved atoms by up to 0.06 Å. That took 1 step for the interstitial and 1 step for the saddle.", "By the potential alone, on structures that it relaxed and with its size corrections, joining hops into one network in the bc plane takes 0.03 eV more than its own easiest path.", "No barrier is given for all three directions, since one candidate hop's saddle wasn't reached or wasn't sought, and the learned potential's rough energy halfway along it leaves open that this hop gives a lower path.", "In the supercell the potential has 0.20 eV for the saddle that limits its own easiest path, and on the same structures, with no atom moved, a second potential, PET-OMat, has 0.14 eV.", "The search follows a limited number of forms and hops, and can miss a lower path. Of 28 candidate hops, 17 were followed to a saddle, and 5 of those proved to be several hops in a row.", "The remaining notes are on the crystal's structure and ground state.", "In r²SCAN+rVV10, a gap as narrow as this crystal's is often half the real one, or less."]}, "run_times": {"this_property": ["The learned potential PET-MAD, relaxations and nudged elastic bands for an interstitial's hops (81 atoms, at least 17 paths, minima and saddles relaxed again with 321 atoms): 26 min on 16 vCPUs (AMD EPYC).", "The learned potential PET-MAD, finite-difference Hessian to precondition DFT's steps, 12 runs (81 atoms): 56 to 73 s each on 4 vCPUs (Intel Xeon), summing to 13 min.", "r²SCAN+rVV10 single point, 24 runs (81 atoms, 4 k-points, charged cell): 64 s to 3.4 min each on 16 vCPUs, summing to 38 min.", "Together these used 18 vCPU-hours."]}}